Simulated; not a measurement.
{"formula": "SrGa2As2", "space_group": "P2/m", "property": "point defect", "of": {"defect": "S on As's site", "site": ["As", "2n", 0.244, 0.5, 0.0236]}, "method": {"name": "HSE06 supercell at one k-point, with the atoms held where r²SCAN left them after a search in PBEsol, and corrected for its size", "program": "VASP 6.6.1, with our DFT code for the band gap and the permittivities, and pydefect 0.10.1 for the correction"}, "notes": ["Only the nearest neighbours are listed, so longer bonds may be left out.", "A shallow level's depth isn't the hybrid's own, since the model takes its mass and permittivity from the study in r²SCAN."], "structure": {"cell": {"a": 9.621, "b": 4.056, "c": 12.559, "beta": 95.84}, "sites": [["Sr", "1a", 0, 0, 0], ["Sr", "1g", 0.5, 0, 0.5], ["Sr", "2n", 0.2011, 0.5, 0.2758], ["Ga", "2m", 0.1077, 0, 0.5633], ["Ga", "2m", 0.4, 0, 0.0533], ["Ga", "2n", 0.196, 0.5, 0.8238], ["Ga", "2n", 0.3932, 0.5, 0.7198], ["As", "2m", 0.0522, 0, 0.7576], ["As", "2m", 0.4504, 0, 0.2536], ["As", "2n", 0.244, 0.5, 0.0236], ["As", "2n", 0.2594, 0.5, 0.5343]], "relaxed_in": "r²SCAN", "starting_structure": "a calculated one from the Materials Project"}, "values": {"host_band_gap_eV": 0.83, "stable_charges": [1, 0], "transition_levels": [{"charges": "+1/0", "above_valence_band_eV": 0.83, "below_conduction_band_eV": 0.0, "kind": "shallow donor"}]}, "ground_state": {"method": "r²SCAN", "program": "our DFT code", "energy_above_hull_meV_per_atom": 0, "magnetic_order": "none"}, "notes_on_the_results": {"notes": ["Charges from +1 to −1 were calculated, in a supercell of 60 atoms whose images lie 9.6 Å apart. There, at one mean-value k-point, away from Γ, VASP relaxed 13 defect structures with PBEsol, and then, with r²SCAN, the best at each charge that the defect held. A relaxation stops, often at its first step in the second functional, once it is predicted to gain under 4 meV more in the first or 8 meV in the second, and that gain is counted. One that runs out of steps may have up to 50 meV left. The size correction (after Kumagai and Oba) uses a static permittivity of 16.7 to 18.6 by axis. Of three sites it is on the one that is lowest at a charge of +1, by 0.02 and 0.04 eV in PBEsol. Its other charges were started only there, and on another site its levels may differ. Of the four sites that As has, only three were calculated.", "VASP then ran HSE06 on two of the defect's structures and on the perfect cell, with the atoms held. Those are the states that were stable in r²SCAN or might become so, and the hybrid hasn't tested any other charge. The valence-band top is the perfect cell's highest level, moved by r²SCAN's step from its k-point to the true top, and the gap of 0.8 eV is HSE06's by our DFT code.", "As the Fermi level rises through the gap, the defect's charge goes from +1 to 0. (+1/0) is shallow: no deeper state of its electron was found, and a hydrogen-like model with a calculated band mass of 0.16 free-electron masses binds it by under 0.01 eV. No negative state was found to be stable in the gap (though the crossing (+1/−1) lies only 0.04 eV inside the conduction band).", "Counting from the valence-band top, the study from r²SCAN's energies, in the same gap, has (+1/−1) at 0.75 eV.", "At a charge of +1, it has 3 Ga at 2.51 to 2.59 Å, where As had 3 Ga at 2.52 Å.", "The remaining notes are on the crystal's structure and ground state.", "At its size, the gap in r²SCAN is typically 20 to 40% too narrow, by our tests, and can be under half the real one."], "on_the_method": {"known_error": "Twenty donors' levels were 0.13 eV from measured ones on average, but the eight deeper than 0.1 eV were 0.3 off and the worst 1.2."}}, "run_times": {"this_property": ["Our DFT code, r²SCAN single point (20 atoms, 24 k-points): 19 s on 4 vCPUs (Intel Xeon 6975P-C).", "Our DFT code, HSE06 single point with band energies (20 atoms, 36 k-points, bands at 2 k-points): 31 min on 32 vCPUs (AMD EPYC).", "Our DFT code, r²SCAN single point with band energies (20 atoms, 48 k-points, bands at 4 k-points): 12 s on 16 vCPUs (AMD EPYC).", "Our DFT code, r²SCAN DFPT Γ-point phonons, permittivity and Born charges with their ground state (20 atoms, 84 k-points, further k-points of its own for the field's response): 9.8 min on 16 vCPUs (AMD EPYC).", "pydefect, finite-size charge corrections, 14 runs: 2 s each on 4 vCPUs (Intel Xeon), summing to 28 s.", "Its runs, timed or not, include those on the perfect crystal, and the semilocal search for the defect's structures."]}}